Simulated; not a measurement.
{"formula": "Pd5Au6Sn", "space_group": "Immm", "property": "orbital make-up of the electronic states", "method": {"name": "r²SCAN, with Löwdin's projections of the states", "program": "our DFT code", "known_error": "In our tests on 61 crystals, our DFT code and VASP agreed within 0.05 eV on a centre and 1 point on a share nine times in ten, but another choice of orbitals often changes a share by 10 to 60% of itself, and typically moves a centre by 0.1 eV, or by 0.3 for an early metal's d and 0.7 for a metal's p."}, "notes": ["Our DFT code projects the states on free atoms' orbitals, made orthogonal by Löwdin's method, and our own script averages over energy, so counts and shares are approximate.", "A shell's centre is the mean energy of the middle 80% of its filled states, over all its element's atoms, and its marks are the means around their 10% and 90% points. Its count includes its share of the bonds, so a formally empty shell has one too.", "Energies are from the Fermi level, and states are counted down to −12 eV, or −17 for Sn 5s and Sn 5p. A shell may have gaps between its marks, so its centre is a mean and needn't be a level. Weight in a distant band can pull a mark far out, and the centre too.", "Densities of states are of both spins, and are converged to about 5%, except beside narrow peaks and in dips. Those at the Fermi level are averaged over about 0.1 eV, so beside a steep edge they take in its tail.", "The rest of the states lies in shells that aren't named, such as most elements' outer s, or in no orbital, as between the atoms. Most metals' empty p shells aren't projected on, so their neighbours' counts and shares take in part of that weight.", "These states are calculated without spin–orbit coupling, which would split Au 5d and Sn 5p."], "values": {"filled_shells": {"Pd 4d": {"electrons_per_atom": 9.4, "centre_eV": -2.33, "lower_mark_eV": -5.0, "upper_mark_eV": -0.8}, "Au 5d": {"electrons_per_atom": 9.7, "centre_eV": -4.26, "lower_mark_eV": -5.9, "upper_mark_eV": -1.8}, "Sn 5s": {"electrons_per_atom": 1.5, "centre_eV": -8.01, "lower_mark_eV": -9.9, "upper_mark_eV": -1.7}, "Sn 5p": {"electrons_per_atom": 2.6, "centre_eV": -4.45, "lower_mark_eV": -7.0, "upper_mark_eV": -0.7}}, "states_at_the_fermi_level_per_eV_per_atom": 0.36, "mean_states_per_eV_per_atom_in_ranges_from_the_fermi_level": {"−1.5 to 0 eV": 1.17, "−0.3 to 0 eV": 0.39, "0 to 0.3 eV": 0.3, "0 to 1.5 eV": 0.3}, "shares_at_the_fermi_level_percent": {"Pd 4d": 36, "Au 5d": 20, "Sn 5p": 10, "Sn 5s": 3, "the rest": 32}, "states_at_the_fermi_level_per_eV_per_atom_of_its_element": {"Pd 4d": 0.31, "Au 5d": 0.14, "Sn 5s": 0.13, "Sn 5p": 0.43}}, "structure": {"cell": {"a": 4.107, "b": 8.182, "c": 11.899}, "sites": [["Pd", "2a", 0, 0, 0], ["Pd", "4i", 0, 0, 0.349], ["Pd", "4j", 0.5, 0, 0.1755], ["Au", "4h", 0, 0.2712, 0.5], ["Au", "8l", 0, 0.2404, 0.1692], ["Sn", "2d", 0.5, 0, 0.5]], "relaxed_in": "r²SCAN", "starting_structure": "a calculated one from the Alexandria database"}, "ground_state": {"method": "r²SCAN", "program": "our DFT code", "energy_above_hull_meV_per_atom": 60, "magnetic_order": "none"}, "notes_on_the_results": {"notes": ["Within 1.5 eV of the Fermi level the density of states, per eV and atom and averaged over about 0.1 eV, is highest (1.85) at −0.95 eV. Within 1.5 eV of the Fermi level it is lowest (0.26) at +0.40 eV."]}, "run_times": {"this_property": ["Our DFT code, r²SCAN single point with density of states (12 atoms, 10×10×10 k-mesh, 18×18×18 k-mesh for the density of states): 3.0 min on 16 vCPUs (Intel Xeon)."]}}